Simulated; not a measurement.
{"series": "Permittivity and gap: anatase TiO₂ with n times 1 Lu for Ti and 1 F for O, in the lowest arrangement found, stress-free", "what_changes": "the share", "about": "These values are gathered from the members' own records, and the series may have further members that aren't given here. A pair of members is compared in the methods that have both. The methods disagree on it if two put it in opposite orders, each by more than any stated margin, and it's otherwise too close to tell if one is within that margin. Signs are counted likewise. A percentage is null where the mean size is within the margin. Agreement between methods doesn't show that they're right.", "quantities": [{"quantity": "1000 over the mean static permittivity", "methods_and_checks": [{"for": ["n = 0"], "about": "DFT in VASP at 0 K, in small ordered cells, from structures that the learned potential PET-MAD proposed. Each functional has its own relaxations. A ferroelectric cell's permittivity is that of one frozen domain. So a dopant or strain that makes it more polar can lower it here, and yet raise it at room temperature, by bringing the Curie point nearer. No such permittivity has a check against measurements. Of the checks against measurements that bear on such cells, r²SCAN+rVV10 passed 1 and missed 2, as the members' records say."}, {"for": ["n = 1 in 16 formula units, Ti₁₅LuO₃₁F", "n = 1 in 8 formula units, Ti₇LuO₁₅F"], "about": "DFT in VASP at 0 K, in small ordered cells, from structures that the learned potential PET-MAD proposed. Each functional has its own relaxations. A ferroelectric cell's permittivity is that of one frozen domain. So a dopant or strain that makes it more polar can lower it here, and yet raise it at room temperature, by bringing the Curie point nearer. No such permittivity has a check against measurements. Of the checks against measurements that bear on such cells, r²SCAN+rVV10 passed 1 and missed 3, as the members' records say. It missed the check of changes with doping and alloying. A doped cell is one arrangement in one shape of cell, either of which can decide the sign of a change."}], "members": [{"member": "n = 0", "r²SCAN+rVV10": 21.0, "PBEsol": 19.3, "LDA": 22.4}, {"member": "n = 1 in 16 formula units, Ti₁₅LuO₃₁F", "note": "By formal charges, its ions' shifts give a polarisation in µC/cm² of 1.8 in r²SCAN+rVV10, 1.9 in PBEsol and 1.7 in the LDA. Its own record lists a doubt.", "r²SCAN+rVV10": 16.1, "PBEsol": 18.0, "LDA": 18.3}, {"member": "n = 1 in 8 formula units, Ti₇LuO₁₅F", "note": "By formal charges, its ions' shifts give a polarisation in µC/cm² of 4.7 in r²SCAN+rVV10, 4.6 in PBEsol and 4.8 in the LDA. Its own record lists a doubt.", "r²SCAN+rVV10": 16.5, "PBEsol": 13.2, "LDA": 20.5}], "agreement": {"margin": 0.4, "all methods": {"on_each_member's_sign": {"agree": 3, "disagree": 0}, "on_each_pair's_order": {"agree": 2, "disagree": 1}}, "PBEsol against r²SCAN+rVV10": {"on_each_member's_sign": {"agree": 3, "disagree": 0}, "on_each_pair's_order": {"agree": 2, "disagree": 0, "too_close_to_tell": 1}, "mean_difference": -1.03, "mean_absolute_difference_as_percent_of_the_mean_size": 12.9, "mean_absolute_difference_in_changes_between_members_as_percent_of_their_mean_size": 106.1}, "LDA against r²SCAN+rVV10": {"on_each_member's_sign": {"agree": 3, "disagree": 0}, "on_each_pair's_order": {"agree": 2, "disagree": 0, "too_close_to_tell": 1}, "mean_difference": 2.53, "mean_absolute_difference_as_percent_of_the_mean_size": 14.2, "mean_absolute_difference_in_changes_between_members_as_percent_of_their_mean_size": 53.1}}}, {"quantity": "the permittivity between fields of ±1 MV/cm along the most polarisable axis", "methods_and_checks": [{"for": ["n = 0"], "about": "DFT in VASP at 0 K, in small ordered cells, from structures that the learned potential PET-MAD proposed. Each functional has its own relaxations. Of the checks against measurements that bear on such cells, r²SCAN+rVV10 passed none and missed 1, as the members' records say."}, {"for": ["n = 1 in 16 formula units, Ti₁₅LuO₃₁F", "n = 1 in 8 formula units, Ti₇LuO₁₅F"], "about": "DFT in VASP at 0 K, in small ordered cells, from structures that the learned potential PET-MAD proposed. Each functional has its own relaxations. Of the checks against measurements that bear on such cells, r²SCAN+rVV10 passed none and missed 1, as the members' records say. A doped cell is one arrangement in one shape of cell, either of which can decide the sign of a change."}], "members": [{"member": "n = 0", "r²SCAN+rVV10": 57.3, "PBEsol": 62.6, "LDA": 53.1}, {"member": "n = 1 in 16 formula units, Ti₁₅LuO₃₁F", "note": "The field switches it in PBEsol. Its own record lists a doubt.", "r²SCAN+rVV10": 80.1, "PBEsol": 88.8, "LDA": 69.4}, {"member": "n = 1 in 8 formula units, Ti₇LuO₁₅F", "note": "Its own record lists a doubt.", "r²SCAN+rVV10": 96.6, "PBEsol": 109.0, "LDA": 77.8}], "agreement": {"margin": 2.3, "all methods": {"on_each_member's_sign": {"agree": 3, "disagree": 0}, "on_each_pair's_order": {"agree": 3, "disagree": 0}}, "PBEsol against r²SCAN+rVV10": {"on_each_member's_sign": {"agree": 3, "disagree": 0}, "on_each_pair's_order": {"agree": 3, "disagree": 0}, "mean_difference": 8.8, "mean_absolute_difference_as_percent_of_the_mean_size": 11.3, "mean_absolute_difference_in_changes_between_members_as_percent_of_their_mean_size": 18.1}, "LDA against r²SCAN+rVV10": {"on_each_member's_sign": {"agree": 3, "disagree": 0}, "on_each_pair's_order": {"agree": 3, "disagree": 0}, "mean_difference": -11.2, "mean_absolute_difference_as_percent_of_the_mean_size": 14.4, "mean_absolute_difference_in_changes_between_members_as_percent_of_their_mean_size": 37.2}}}, {"quantity": "the gap, in eV", "methods_and_checks": [{"for": ["n = 0"], "about": "DFT in VASP at 0 K, in small ordered cells, from structures that the learned potential PET-MAD proposed. Each functional has its own relaxations, but for the hybrids and any G₀W₀, which are on the r²SCAN+rVV10 structures. Of the checks against measurements that bear on such cells, HSE06 passed 1 and missed none, as the members' records say."}, {"for": ["n = 1 in 16 formula units, Ti₁₅LuO₃₁F", "n = 1 in 8 formula units, Ti₇LuO₁₅F"], "about": "DFT in VASP at 0 K, in small ordered cells, from structures that the learned potential PET-MAD proposed. Each functional has its own relaxations, but for the hybrids and any G₀W₀, which are on the r²SCAN+rVV10 structures. Of the checks against measurements that bear on such cells, HSE06 passed 1 and missed none, as the members' records say. A doped cell is one arrangement in one shape of cell, either of which can decide the sign of a change."}], "members": [{"member": "n = 0", "r²SCAN+rVV10": 2.55, "PBEsol": 2.14, "LDA": 2.11, "HSE06": 3.69, "dielectric-dependent hybrid": 3.5, "G₀W₀": 3.91}, {"member": "n = 1 in 16 formula units, Ti₁₅LuO₃₁F", "note": "Its own record lists a doubt.", "r²SCAN+rVV10": 2.56, "PBEsol": 2.17, "LDA": 2.14, "HSE06": 3.72, "dielectric-dependent hybrid": 3.62}, {"member": "n = 1 in 8 formula units, Ti₇LuO₁₅F", "note": "Its own record lists a doubt.", "r²SCAN+rVV10": 2.51, "PBEsol": 2.12, "LDA": 2.09, "HSE06": 3.68, "dielectric-dependent hybrid": 3.67}], "agreement": {"margin": 0.02, "all methods": {"on_each_member's_sign": {"agree": 3, "disagree": 0}, "on_each_pair's_order": {"agree": 0, "disagree": 2, "too_close_to_tell": 1}}, "PBEsol against r²SCAN+rVV10": {"on_each_member's_sign": {"agree": 3, "disagree": 0}, "on_each_pair's_order": {"agree": 1, "disagree": 0, "too_close_to_tell": 2}, "mean_difference": -0.397, "mean_absolute_difference_as_percent_of_the_mean_size": 15.6, "mean_absolute_difference_in_changes_between_members_as_percent_of_their_mean_size": 40.0}, "LDA against r²SCAN+rVV10": {"on_each_member's_sign": {"agree": 3, "disagree": 0}, "on_each_pair's_order": {"agree": 1, "disagree": 0, "too_close_to_tell": 2}, "mean_difference": -0.427, "mean_absolute_difference_as_percent_of_the_mean_size": 16.8, "mean_absolute_difference_in_changes_between_members_as_percent_of_their_mean_size": 40.0}, "HSE06 against r²SCAN+rVV10": {"on_each_member's_sign": {"agree": 3, "disagree": 0}, "on_each_pair's_order": {"agree": 1, "disagree": 0, "too_close_to_tell": 2}, "mean_difference": 1.16, "mean_absolute_difference_as_percent_of_the_mean_size": 45.5, "mean_absolute_difference_in_changes_between_members_as_percent_of_their_mean_size": 60.0}, "dielectric-dependent hybrid against r²SCAN+rVV10": {"on_each_member's_sign": {"agree": 3, "disagree": 0}, "on_each_pair's_order": {"agree": 0, "disagree": 2, "too_close_to_tell": 1}, "mean_difference": 1.06, "mean_absolute_difference_as_percent_of_the_mean_size": 41.6, "mean_absolute_difference_in_changes_between_members_as_percent_of_their_mean_size": 420.0}}}]}